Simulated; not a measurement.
{"formula": "Ca2LaCu9", "space_group": "R-3m", "property": "orbital make-up of the electronic states", "method": {"name": "r²SCAN, with Löwdin's projections of the states", "program": "our DFT code", "known_error": "In our tests on 61 crystals, our DFT code and VASP agreed within 0.05 eV on a centre and 1 point on a share nine times in ten, but another choice of orbitals often changes a share by 10 to 60% of itself, and typically moves a centre by 0.1 eV, or by 0.3 for an early metal's d and 0.7 for a metal's p."}, "notes": ["Our DFT code projects the states on free atoms' orbitals, made orthogonal by Löwdin's method, and our own script averages over energy, so counts and shares are approximate.", "A shell's centre is the mean energy of the middle 80% of its filled states, over all its element's atoms, and its marks are the means around their 10% and 90% points. Its count includes its share of the bonds, so a formally empty shell has one too.", "Energies are from the Fermi level, and states are counted down to −12 eV, or −17 for La 5d. A shell may have gaps between its marks, so its centre is a mean and needn't be a level. Weight in a distant band can pull a mark far out, and the centre too.", "Densities of states are of both spins, and are converged to about 5%, except beside narrow peaks and in dips. Those at the Fermi level are averaged over about 0.1 eV, so beside a steep edge they take in its tail.", "The empty d shell of Ca is projected on for the shares, and not for the counts.", "The d shells of Ca and La are wide enough to take in part of the neighbours' states, so their weight in the filled states and at the Fermi level can be too high.", "The f shell of La is empty in the free atom, so its count is mixed in from other states, and its weight in the filled states and at the Fermi level depends much on the projection."], "caution": "Some of these results are doubtful; see the notes after them.", "structure": {"cell": {"a": 5.201, "c": 24.943}, "sites": [["Ca", "6c", 0, 0, 0.1442], ["La", "3a", 0, 0, 0], ["Cu", "3b", 0, 0, 0.5], ["Cu", "6c", 0, 0, 0.3311], ["Cu", "18h", 0.1634, 0.8366, 0.4146]], "relaxed_in": "r²SCAN", "starting_structure": "a calculated one from the Alexandria database"}, "values": {"filled_shells": {"La 5d": {"electrons_per_atom": 2.6, "centre_eV": -2.66, "lower_mark_eV": -5.4, "upper_mark_eV": -0.3}, "La 4f": {"electrons_per_atom": 0.2, "centre_eV": -2.39, "lower_mark_eV": -4.3, "upper_mark_eV": -0.3}, "Cu 3d": {"electrons_per_atom": 9.8, "centre_eV": -3.13, "lower_mark_eV": -4.1, "upper_mark_eV": -2.2}}, "states_at_the_fermi_level_per_eV_per_atom": 0.51, "mean_states_per_eV_per_atom_in_ranges_from_the_fermi_level": {"−1.5 to 0 eV": 0.39, "−0.3 to 0 eV": 0.43, "0 to 0.3 eV": 0.55, "0 to 1.5 eV": 0.51}, "shares_at_the_fermi_level_percent": {"La 5d": 22, "Ca 3d": 19, "Cu 3d": 17, "La 4f": 2, "the rest": 40}, "states_at_the_fermi_level_per_eV_per_atom_of_its_element": {"Ca 3d": 0.59, "La 5d": 1.35, "La 4f": 0.1, "Cu 3d": 0.12}}, "ground_state": {"method": "r²SCAN", "program": "our DFT code", "energy_above_hull_meV_per_atom": 17, "magnetic_order": "none"}, "notes_on_the_results": {"notes": ["Within 1.5 eV of the Fermi level the density of states, per eV and atom and averaged over about 0.1 eV, is highest (0.58) at +0.20 eV. Within 1.5 eV of the Fermi level it is lowest (0.27) at the lower end of that range.", "The rest of the states lies in shells that aren't named, such as most elements' outer s, or in no orbital, as between the atoms. At the Fermi level it is so large that the named shells are a poor description. Most metals' empty p shells aren't projected on, so their neighbours' counts and shares take in part of that weight."]}, "run_times": {"this_property": ["Our DFT code, r²SCAN single point with density of states, 2 runs (12 atoms, 8×8×8 k-mesh, 15×15×15 k-mesh for the density of states): 43 to 56 s each on 16 vCPUs (AMD EPYC).", "Of these, the runs added for the analysis of the shells (methods run: r²SCAN) used 11 vCPU-minutes.", "Of these, the runs added for the analysis of the Fermi level (methods run: r²SCAN) used 15 vCPU-minutes.", "A calculation may also rest on runs that weren't added for it."]}}